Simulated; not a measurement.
{"formula": "NiSc2SnO6", "space_group": "R3", "property": "electric field gradients and quadrupole couplings", "method": {"name": "r²SCAN+U (U = 2.4 eV on Ni)", "program": "our DFT code", "known_error": "In our tests on 74 crystals, none a known magnet or with a U, 83 quadrupole couplings lay typically 10% from the measured ones, but small ones can be far off, and in four salts with nearly degenerate d orbitals Fe's Mössbauer splittings were mostly 1.6 to 3 times too large."}, "notes": ["The gradients are for atoms at rest. Vzz is the tensor's principal value of largest size. A coupling is the size of eQVzz/h, for the isotope's tabulated quadrupole moment Q (Stone, IAEA, INDC(NDS)-0833, 2021). A site's number counts its element's sites in the structure's order.", "Spin–orbit coupling is left out, which can move the gradients at and beside Sn. In our tests it moved some heavy elements' by next to nothing, and Bi's in Bi₂Se₃ by over half.", "The gradient at Ni is less sure than the known error says. In our repeats of gradients over 0.3 × 10²¹ V/m² that passed our other checks, our DFT code's and VASP's sizes differed by over a quarter at 17 of 48 sites of Ni and 12 of 44 of Ir, against 4% of all others.", "The gradients are those of the magnetic state, whose order, uneven filling of the orbitals or slight distortion can give a site a gradient or an asymmetry that the structure's symmetry forbids. Where it makes a site's atoms differ, the largest is given. An NQR line leaves out the hyperfine field of that order, which would split it.", "The remaining notes are on the crystal's structure and ground state.", "In our tests on oxides of divalent Mn or Ni, the gap in r²SCAN with a U was mostly too narrow, by up to 1.8 eV.", "r²SCAN+U can choose the wrong magnetic order, or give one to a crystal that really has none."], "values": {"sites": {"Ni": {"Vzz_1e21_V_per_m2": -0.149, "asymmetry": 0.0, "isotope": "61Ni", "quadrupole_coupling_size_MHz": 0.583, "highest_NQR_line_MHz": 0.292}, "Sc1": {"Vzz_1e21_V_per_m2": 2.7, "asymmetry": 0.0, "Vzz_axis": "along c", "isotope": "45Sc", "quadrupole_coupling_size_MHz": 14.4, "highest_NQR_line_MHz": 3.08}, "Sc2": {"Vzz_1e21_V_per_m2": 1.77, "asymmetry": 0.0, "Vzz_axis": "along c", "isotope": "45Sc", "quadrupole_coupling_size_MHz": 9.43, "highest_NQR_line_MHz": 2.02}, "Sn": {"Vzz_1e21_V_per_m2": 2.25, "asymmetry": 0.0}, "O1": {"Vzz_1e21_V_per_m2": 5.34, "asymmetry": 0.09, "isotope": "17O", "quadrupole_coupling_size_MHz": 3.31, "highest_NQR_line_MHz": 0.99}, "O2": {"Vzz_1e21_V_per_m2": 6.5, "asymmetry": 0.14, "isotope": "17O", "quadrupole_coupling_size_MHz": 4.02, "highest_NQR_line_MHz": 1.2}}}, "structure": {"cell": {"a": 5.283, "c": 14.205}, "sites": [["Ni", "3a", 0, 0, 0], ["Sc", "3a", 0, 0, 0.2093], ["Sc", "3a", 0, 0, 0.7071], ["Sn", "3a", 0, 0, 0.4995], ["O", "9b", 0.0036, 0.7041, 0.6002], ["O", "9b", 0.0086, 0.3076, 0.1015]], "relaxed_in": "r²SCAN+U (U = 2.4 eV on Ni)", "starting_structure": "a calculated one from the Alexandria database"}, "ground_state": {"method": "r²SCAN+U", "program": "our DFT code", "energy_above_hull_meV_per_atom": 59, "magnetic_order": "antiferromagnetic"}, "run_times": {"this_property": ["Our DFT code, r²SCAN+U single point with electric field gradients (20 atoms, 196 k-points, spin-polarised): 32 s on 16 vCPUs (AMD EPYC)."]}}